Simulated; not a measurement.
{"material": "amorphous C₄₀Si₃₈N₂₂ at 2.234 g/cm³", "nominal_atomic_percent": {"C": 40.0, "N": 22.0, "Si": 38.0}, "how_its_cells_were_made": "Learned potentials (NEPs) cooled 6 melts of about 100 atoms (starting temperature 3500 to 3900 K) at 7.7 to 34 K/ps, at the stated density. Of several coolings of each, the amorphous one of lowest energy was annealed by the learned potential PET-MAD. The amorphous ones were 6 from NEP89. VASP, in r²SCAN+rVV10 without spin, then relaxed each glass's atoms at 0 K. Springs hindered gas molecules from forming while it was hot. The density is an input. So fast a quench leaves far more dangling bonds than a real film has, and the composition may really crystallise or unmix.", "cell": "Number 5 of 6. One cell's values scatter about the glass's.", "atoms_in_the_cell": {"C": 40, "N": 22, "Si": 38}, "structure": {"method": "A learned potential's quench, last relaxed in r²SCAN+rVV10 by our DFT code.", "cubic_cell_side_angstrom": 11.132, "positions_angstrom": {"C": [[9.64, 8.42, 10.13], [6.26, 6.16, 10.83], [8.1, 1.75, 7.27], [1.3, 1.8, 3.31], [3.17, 0.51, 5.79], [8.18, 9.44, 7.54], [3.28, 0.76, 9.87], [0.69, 8.14, 7.84], [8.34, 6.49, 7.17], [9.13, 3.22, 1.22], [8.78, 9.77, 2.31], [6.79, 1.3, 9.75], [9.9, 10.48, 2.22], [6.46, 8.83, 1.55], [4.18, 0.59, 2.46], [3.95, 4.25, 0.57], [3.06, 1.88, 5.83], [6.18, 3.7, 6.36], [5.77, 4.83, 5.61], [9.33, 10.06, 8.03], [7.7, 6.06, 8.31], [4.13, 10.6, 3.15], [7.58, 1.25, 10.69], [7.6, 9.15, 2.44], [4.08, 1.69, 1.76], [0.27, 5.58, 7.6], [8.52, 8.21, 10.6], [3.3, 1.31, 8.58], [5.49, 2.9, 7.33], [4.27, 6.77, 2.07], [10.27, 0.53, 1.25], [4.97, 6.4, 3.3], [7.23, 5.06, 11.04], [10.34, 3.57, 1.89], [5.48, 7.7, 4.0], [10.1, 1.9, 9.37], [0.48, 6.84, 7.81], [3.41, 7.95, 2.33], [4.56, 5.71, 5.92], [10.58, 4.56, 2.85]], "N": [[3.31, 7.15, 8.24], [1.28, 3.98, 5.36], [6.0, 8.26, 6.75], [5.73, 8.33, 9.45], [3.02, 8.91, 10.56], [3.3, 3.52, 10.89], [1.43, 9.31, 4.04], [7.82, 6.21, 3.43], [8.11, 3.96, 4.44], [1.33, 9.93, 1.3], [3.2, 8.25, 5.65], [3.51, 3.85, 3.61], [9.36, 3.91, 6.88], [6.21, 3.9, 2.48], [5.56, 10.98, 7.65], [2.88, 4.27, 7.77], [1.98, 6.23, 4.11], [1.35, 0.5, 3.52], [1.37, 1.53, 0.47], [0.73, 10.36, 9.77], [10.28, 5.89, 5.01], [2.98, 9.77, 8.01]], "Si": [[4.85, 7.57, 5.7], [3.6, 5.45, 4.29], [2.47, 8.33, 7.27], [7.38, 7.83, 3.91], [0.53, 10.17, 2.82], [7.99, 3.24, 6.0], [7.74, 8.04, 6.35], [6.62, 4.94, 3.93], [6.41, 1.41, 7.94], [9.25, 1.73, 0.09], [2.62, 10.67, 4.32], [6.33, 9.46, 7.94], [8.2, 4.82, 9.57], [10.78, 9.25, 8.92], [6.03, 6.45, 8.95], [0.58, 11.12, 0.2], [5.01, 8.98, 2.71], [6.74, 8.02, 11.05], [2.58, 8.88, 1.03], [3.84, 11.11, 7.4], [0.53, 1.86, 8.19], [7.49, 4.02, 1.31], [3.99, 5.62, 7.7], [9.51, 0.72, 7.94], [3.03, 1.84, 0.17], [3.69, 2.76, 7.51], [2.47, 10.26, 9.56], [9.01, 3.07, 8.37], [2.32, 2.9, 4.5], [1.23, 4.05, 7.18], [0.55, 5.17, 4.26], [9.84, 5.54, 6.63], [0.28, 2.06, 1.75], [9.18, 5.19, 3.85], [4.55, 3.44, 2.24], [2.39, 7.88, 4.08], [3.97, 7.7, 9.77], [4.5, 6.07, 0.34]]}}, "density": {"method": "It's an input.", "g_per_cm3": 2.23}, "pressure": {"method": "The static pressure at that density, in r²SCAN+rVV10 by our DFT code.", "known_error": "It was within 1.5 GPa of VASP's in 19 films. It depends on the quench, and isn't a prediction of a deposited film's stress.", "gpa": -2.5}, "thermal_conductivity": {"method": "Calculated by the harmonic theory of Allen and Feldman, in r²SCAN+rVV10 without spin, by our plane-wave PAW DFT code. That relaxed the cell's atoms again at its volume, to 0.003 eV/Å, and found its force constants by perturbation theory, at 500 eV and the k-point (¼, ¼, ¼). They were interpolated to 4×4×4 wavevectors. The long-ranged forces of the Born charges are left out in this cell, where the filled and empty levels at that k-point, which may be a defect's, lie within 0.5 eV, and the levels there are smeared by 0.05 eV. A mode's diffusivity sums its couplings to the others by the heat flux, and we gave that sum's delta function a Gaussian's standard deviation of 1.7 meV, which is four spacings of the lower half of the modes. The modes have Bose–Einstein statistics, and the structure is frozen at every temperature. Anharmonicity, the long free paths of sound waves, any electrons' heat and a film's interfaces are left out.", "known_error": "It failed its check, and can read far too low. For 17 films of silicon nitride, silicon and carbon at room temperature, it gave a median 0.7 of the measured value, and 0.4 to 1.0 for eight in ten. It told them apart no better than one constant does. Hydrogenated silicon came out at a third of the measured value, and a bulk diamond-like carbon at under a tenth. Three carbon films read 0.8 to 1.5 at room temperature, and 0.4 to 0.9 at 100 K.", "cautions": ["Some of these results are doubtful; see the notes after them."], "at_300_k_w_per_m_k": 0.961, "along_x_y_and_z_at_300_k_w_per_m_k": [0.974, 1.03, 0.874], "by_temperature_w_per_m_k": {"100 K": 0.393, "150 K": 0.615, "200 K": 0.775, "250 K": 0.884, "300 K": 0.961, "400 K": 1.05, "500 K": 1.11, "600 K": 1.14}, "notes_on_the_results": {"cautions": ["In this cell, halving or doubling the Gaussian changes the value at 100 K by 11%."]}}, "notes_on_the_results": {"remarks": ["The cells that count have small voids, as 2% of their volume lies over 2.5 Å from any atom."]}, "run_times": ["r²SCAN+rVV10 relaxation, perturbation theory and Allen–Feldman sums in our DFT code (100 atoms): 537 s on 16 vCPUs (AMD EPYC)."]}